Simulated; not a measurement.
{"formula": "La6ZnGa5", "space_group": "Immm", "property": "Bader charges", "method": {"name": "r²SCAN, with Bader's analysis of the density", "program": "our DFT code", "known_error": "In our tests on over 100 crystals, our DFT code's and VASP's mean charges of an element differed by 0.01 e in the median, and by about 0.3 e at most, in perchlorates, where our DFT code's match a calculation with all the electrons."}, "notes": ["Sites are numbered by element in the order of the structure's list, and are given only where an element's atoms differ by 0.05 e or more.", "A Bader charge is not an oxidation state: in a salt it's usually smaller, and in an alloy it also counts how the atoms share the space.", "Our own script averages the atoms' charges, and gives any maximum of the density on a bond between two like atoms of a non-metal or metalloid to those atoms.", "Electrons between the atoms, as in an electride, count as an atom's unless the density has a maximum there."], "values": {"mean_charges_e": {"La": 1.2, "Zn": -0.91, "Ga": -1.26}, "charges_of_unlike_sites_e": {"Ga1": -1.28, "Ga2": -1.28, "Ga3": -1.22}, "mean_basin_volumes_Å3": {"La": 24.9, "Zn": 26.0, "Ga": 29.3}}, "structure": {"cell": {"a": 5.336, "b": 7.544, "c": 16.013}, "sites": [["La", "4g", 0, 0.2506, 0], ["La", "8l", 0, 0.2497, 0.3327], ["Zn", "2b", 0, 0.5, 0.5], ["Ga", "2c", 0.5, 0.5, 0], ["Ga", "4i", 0, 0, 0.163], ["Ga", "4j", 0.5, 0, 0.3338]], "relaxed_in": "r²SCAN", "starting_structure": "a calculated one from the Alexandria database"}, "ground_state": {"method": "r²SCAN", "program": "our DFT code", "energy_above_hull_meV_per_atom": 56, "magnetic_order": "none"}, "run_times": {"this_property": ["Our DFT code, r²SCAN single point with Bader charges (12 atoms, 243 k-points): 54 s on 4 vCPUs (AMD EPYC)."]}}